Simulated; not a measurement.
{"material": "amorphous Y₀.₈La₀.₂O₁.₅ on GaN", "family": "amorphous insulators on GaN and silicon carbide", "design": {"channel": "GaN", "host": "Y", "guest": "La", "share": 0.2, "nitrogen": 0}, "what": "one periodic stack of amorphous Y₀.₈La₀.₂O₁.₅ and GaN(0001), with two interfaces", "formula": "Ga120La8Y32H18N120O69", "method": "Quenched from the melt with the learned potential PET-MAD, and partly relaxed in r²SCAN with the channel's inner planes held. The barriers use this stack's line-up, HSE06 edges for the channel, and dielectric-dependent PBE0 edges for the vibrating glass. The channel is two mirrored halves, whose backs are capped with hydrogen and face each other across a gap.", "check_against_measurements": {"summary": "Barriers for holes were compared with 18 photoemission values from three groups, mostly of simple oxides on GaN. A change of insulator within one group's values was 0.63 eV off, against 1.03 eV for predicting no change, but among the metal oxides alone it was hardly better than predicting no change. Barriers for electrons failed the same check (1.6 eV off, no better than no change), and oxynitrides, the interface's own dipole and the other properties are unchecked.", "properties": {"barrier for holes": {"bar": "missed, with an error in a change of 0.63 eV, where 0.5 was allowed and predicting no change gives 1.03", "least_change_taken_as_resolved": "0.65 eV"}}, "failed": {"barrier for electrons": "an error in a change of 1.63 eV, against a bar of 0.50 and 1.60 for predicting no change"}}, "known_limit": "Against 12 measured cases on GaN and SiC, ten of this method's conduction edges were within about 0.8 eV, as often high as low. MgO's was about 3 eV too low, and that of an oxide of Al and Ti 1.5 eV too high. So a change in the barrier for electrons between insulators was no better than predicting none.", "caveats": ["By our own rule, a cell is partly crystallised if its cations' strongest Bragg peak is over half a perfect crystal's. Glassy ones have 0.15 to 0.4 of it, and some lie between.", "The hybrid's gaps of these glasses can miss those of real films by about 2 eV either way. Silica's is 9.9 eV against a measured 8.9 (Afanas'ev and Stesmans, 2000), and MgO's barriers on GaN are 2.3 eV for holes and 0.1 for electrons, against a measured 1.2 and 2.8 (Supardan and colleagues, 2019)."], "quench_ps": 13.8, "partly_crystallised": false, "strongest_bragg_peak_of_the_cations": 0.353, "barriers_ev": {"electrons": 1.683, "holes": 0.581}, "r2scan_gap_at_one_k_point_ev": 2.094, "largest_force_left_ev_angstrom": 0.105, "structure_from_learned_potential": {"lattice_angstrom": [[9.567, 5.524, 0.0], [-9.567, 5.524, 0.0], [0.0, 0.0, 46.423]], "sites_fractional": [["Ga", 0.0003, 0.498, 0.6077], ["Ga", 0.1626, 0.8471, 0.6051], ["Ga", 0.9997, 0.0017, 0.6062], ["Ga", 0.1671, 0.33, 0.6042], ["Ga", 0.3292, 0.6749, 0.607], ["Ga", 0.3395, 0.173, 0.6052], ["Ga", 0.4953, 0.4991, 0.5929], ["Ga", 0.6577, 0.823, 0.6074], ["Ga", 0.4973, 0.0003, 0.6063], ["Ga", 0.6709, 0.3419, 0.6032], ["Ga", 0.8353, 0.6644, 0.6044], ["Ga", 0.8308, 0.1658, 0.5949], ["N", 0.161, 0.6717, 0.5925], ["N", 0.3359, 0.0053, 0.5905], ["N", 0.1676, 0.1646, 0.5906], ["N", 0.3288, 0.5046, 0.5906], ["N", 0.4989, 0.8342, 0.5918], ["N", 0.5025, 0.3352, 0.588], ["N", 0.6674, 0.665, 0.5896], ["N", 0.8259, 0.9941, 0.5917], ["N", 0.6642, 0.1692, 0.5905], ["N", 0.8402, 0.502, 0.59], ["N", 0.9924, 0.8351, 0.5901], ["N", 0.0012, 0.3333, 0.5902], ["Ga", 0.1653, 0.6677, 0.5499], ["Ga", 0.3333, 0.0002, 0.5489], ["Ga", 0.1669, 0.1655, 0.5489], ["Ga", 0.3298, 0.5012, 0.5474], ["Ga", 0.4998, 0.8334, 0.5496], ["Ga", 0.4998, 0.3305, 0.5465], ["Ga", 0.6702, 0.6694, 0.5473], ["Ga", 0.8328, 0.9964, 0.5483], ["Ga", 0.6634, 0.1663, 0.5476], ["Ga", 0.8353, 0.5008, 0.5485], ["Ga", 0.9998, 0.8337, 0.5485], ["Ga", 0.0022, 0.3362, 0.5476], ["N", 0.0, 0.5, 0.5347], ["N", 0.1667, 0.8333, 0.5347], ["N", 0.0, 0.0, 0.5347], ["N", 0.1667, 0.3333, 0.5347], ["N", 0.3333, 0.6667, 0.5347], ["N", 0.3333, 0.1667, 0.5347], ["N", 0.5, 0.5, 0.5347], ["N", 0.6667, 0.8333, 0.5347], ["N", 0.5, 0.0, 0.5347], ["N", 0.6667, 0.3333, 0.5347], ["N", 0.8333, 0.6667, 0.5347], ["N", 0.8333, 0.1667, 0.5347], ["Ga", 0.0, 0.5, 0.4925], ["Ga", 0.1667, 0.8333, 0.4925], ["Ga", 0.0, 0.0, 0.4925], ["Ga", 0.1667, 0.3333, 0.4925], ["Ga", 0.3333, 0.6667, 0.4925], ["Ga", 0.3333, 0.1667, 0.4925], ["Ga", 0.5, 0.5, 0.4925], ["Ga", 0.6667, 0.8333, 0.4925], ["Ga", 0.5, 0.0, 0.4925], ["Ga", 0.6667, 0.3333, 0.4925], ["Ga", 0.8333, 0.6667, 0.4925], ["Ga", 0.8333, 0.1667, 0.4925], ["N", 0.1667, 0.6667, 0.4787], ["N", 0.3333, 1.0, 0.4787], ["N", 0.1667, 0.1667, 0.4787], ["N", 0.3333, 0.5, 0.4787], ["N", 0.5, 0.8333, 0.4787], ["N", 0.5, 0.3333, 0.4787], ["N", 0.6667, 0.6667, 0.4787], ["N", 0.8333, 1.0, 0.4787], ["N", 0.6667, 0.1667, 0.4787], ["N", 0.8333, 0.5, 0.4787], ["N", 0.0, 0.8333, 0.4787], ["N", 1.0, 0.3333, 0.4787], ["Ga", 0.1667, 0.6667, 0.4365], ["Ga", 0.3333, 1.0, 0.4365], ["Ga", 0.1667, 0.1667, 0.4365], ["Ga", 0.3333, 0.5, 0.4365], ["Ga", 0.5, 0.8333, 0.4365], ["Ga", 0.5, 0.3333, 0.4365], ["Ga", 0.6667, 0.6667, 0.4365], ["Ga", 0.8333, 1.0, 0.4365], ["Ga", 0.6667, 0.1667, 0.4365], ["Ga", 0.8333, 0.5, 0.4365], ["Ga", 0.0, 0.8333, 0.4365], ["Ga", 1.0, 0.3333, 0.4365], ["N", 0.0, 0.5, 0.4228], ["N", 0.1667, 0.8333, 0.4228], ["N", 0.0, 0.0, 0.4228], ["N", 0.1667, 0.3333, 0.4228], ["N", 0.3333, 0.6667, 0.4228], ["N", 0.3333, 0.1667, 0.4228], ["N", 0.5, 0.5, 0.4228], ["N", 0.6667, 0.8333, 0.4228], ["N", 0.5, 0.0, 0.4228], ["N", 0.6667, 0.3333, 0.4228], ["N", 0.8333, 0.6667, 0.4228], ["N", 0.8333, 0.1667, 0.4228], ["Ga", 0.0, 0.5, 0.3806], ["Ga", 0.1667, 0.8333, 0.3806], ["Ga", 0.0, 0.0, 0.3806], ["Ga", 0.1667, 0.3333, 0.3806], ["Ga", 0.3333, 0.6667, 0.3806], ["Ga", 0.3333, 0.1667, 0.3806], ["Ga", 0.5, 0.5, 0.3806], ["Ga", 0.6667, 0.8333, 0.3806], ["Ga", 0.5, 0.0, 0.3806], ["Ga", 0.6667, 0.3333, 0.3806], ["Ga", 0.8333, 0.6667, 0.3806], ["Ga", 0.8333, 0.1667, 0.3806], ["N", 0.1667, 0.6667, 0.3668], ["N", 0.3333, 1.0, 0.3668], ["N", 0.1667, 0.1667, 0.3668], ["N", 0.3333, 0.5, 0.3668], ["N", 0.5, 0.8333, 0.3668], ["N", 0.5, 0.3333, 0.3668], ["N", 0.6667, 0.6667, 0.3668], ["N", 0.8333, 1.0, 0.3668], ["N", 0.6667, 0.1667, 0.3668], ["N", 0.8333, 0.5, 0.3668], ["N", 0.0, 0.8333, 0.3668], ["N", 1.0, 0.3333, 0.3668], ["H", 0.3333, 1.0, 0.3448], ["H", 0.1667, 0.1667, 0.3448], ["H", 0.3333, 0.5, 0.3448], ["H", 0.5, 0.8333, 0.3448], ["H", 0.6667, 0.6667, 0.3448], ["H", 0.6667, 0.1667, 0.3448], ["H", 0.8333, 0.5, 0.3448], ["H", 0.0, 0.8333, 0.3448], ["H", 1.0, 0.3333, 0.3448], ["Ga", 0.994, 0.493, 0.9988], ["Ga", 0.1712, 0.8249, 0.9989], ["Ga", 0.0096, 0.9919, 0.001], ["Ga", 0.1628, 0.3314, 0.9992], ["Ga", 0.3373, 0.6639, 0.0011], ["Ga", 0.334, 0.1639, 0.9991], ["Ga", 0.4986, 0.4955, 0.9983], ["Ga", 0.6761, 0.8355, 0.9996], ["Ga", 0.5014, 0.9965, 0.0092], ["Ga", 0.6663, 0.3259, 0.9971], ["Ga", 0.827, 0.6579, 0.0004], ["Ga", 0.8381, 0.1629, 0.0006], ["N", 0.1664, 0.6576, 0.0137], ["N", 0.3329, 0.9962, 0.0141], ["N", 0.1693, 0.1661, 0.0137], ["N", 0.334, 0.4953, 0.0136], ["N", 0.506, 0.8314, 0.0145], ["N", 0.5028, 0.3305, 0.0126], ["N", 0.6628, 0.6635, 0.0135], ["N", 0.8417, 0.9978, 0.0142], ["N", 0.6695, 0.164, 0.0139], ["N", 0.8283, 0.4914, 0.0135], ["N", 0.0016, 0.8215, 0.0141], ["N", 0.9986, 0.3313, 0.0143], ["Ga", 0.1658, 0.665, 0.0556], ["Ga", 0.3307, 0.9997, 0.0568], ["Ga", 0.1669, 0.1673, 0.0556], ["Ga", 0.3336, 0.4985, 0.0556], ["Ga", 0.5009, 0.8308, 0.0572], ["Ga", 0.501, 0.3336, 0.055], ["Ga", 0.6659, 0.6658, 0.0556], ["Ga", 0.8347, 0.9997, 0.0559], ["Ga", 0.6696, 0.1696, 0.0567], ["Ga", 0.833, 0.4988, 0.0554], ["Ga", 0.9999, 0.8314, 0.0558], ["Ga", 0.0008, 0.334, 0.0558], ["N", 0.0, 0.5, 0.0697], ["N", 0.1667, 0.8333, 0.0697], ["N", 0.0, 0.0, 0.0697], ["N", 0.1667, 0.3333, 0.0697], ["N", 0.3333, 0.6667, 0.0697], ["N", 0.3333, 0.1667, 0.0697], ["N", 0.5, 0.5, 0.0697], ["N", 0.6667, 0.8333, 0.0697], ["N", 0.5, 0.0, 0.0697], ["N", 0.6667, 0.3333, 0.0697], ["N", 0.8333, 0.6667, 0.0697], ["N", 0.8333, 0.1667, 0.0697], ["Ga", 0.0, 0.5, 0.1119], ["Ga", 0.1667, 0.8333, 0.1119], ["Ga", 0.0, 0.0, 0.1119], ["Ga", 0.1667, 0.3333, 0.1119], ["Ga", 0.3333, 0.6667, 0.1119], ["Ga", 0.3333, 0.1667, 0.1119], ["Ga", 0.5, 0.5, 0.1119], ["Ga", 0.6667, 0.8333, 0.1119], ["Ga", 0.5, 0.0, 0.1119], ["Ga", 0.6667, 0.3333, 0.1119], ["Ga", 0.8333, 0.6667, 0.1119], ["Ga", 0.8333, 0.1667, 0.1119], ["N", 0.1667, 0.6667, 0.1257], ["N", 0.3333, 1.0, 0.1257], ["N", 0.1667, 0.1667, 0.1257], ["N", 0.3333, 0.5, 0.1257], ["N", 0.5, 0.8333, 0.1257], ["N", 0.5, 0.3333, 0.1257], ["N", 0.6667, 0.6667, 0.1257], ["N", 0.8333, 1.0, 0.1257], ["N", 0.6667, 0.1667, 0.1257], ["N", 0.8333, 0.5, 0.1257], ["N", 0.0, 0.8333, 0.1257], ["N", 1.0, 0.3333, 0.1257], ["Ga", 0.1667, 0.6667, 0.1678], ["Ga", 0.3333, 1.0, 0.1678], ["Ga", 0.1667, 0.1667, 0.1678], ["Ga", 0.3333, 0.5, 0.1678], ["Ga", 0.5, 0.8333, 0.1678], ["Ga", 0.5, 0.3333, 0.1678], ["Ga", 0.6667, 0.6667, 0.1678], ["Ga", 0.8333, 1.0, 0.1678], ["Ga", 0.6667, 0.1667, 0.1678], ["Ga", 0.8333, 0.5, 0.1678], ["Ga", 0.0, 0.8333, 0.1678], ["Ga", 1.0, 0.3333, 0.1678], ["N", 0.0, 0.5, 0.1816], ["N", 0.1667, 0.8333, 0.1816], ["N", 0.0, 0.0, 0.1816], ["N", 0.1667, 0.3333, 0.1816], ["N", 0.3333, 0.6667, 0.1816], ["N", 0.3333, 0.1667, 0.1816], ["N", 0.5, 0.5, 0.1816], ["N", 0.6667, 0.8333, 0.1816], ["N", 0.5, 0.0, 0.1816], ["N", 0.6667, 0.3333, 0.1816], ["N", 0.8333, 0.6667, 0.1816], ["N", 0.8333, 0.1667, 0.1816], ["Ga", 0.0, 0.5, 0.2238], ["Ga", 0.1667, 0.8333, 0.2238], ["Ga", 0.0, 0.0, 0.2238], ["Ga", 0.1667, 0.3333, 0.2238], ["Ga", 0.3333, 0.6667, 0.2238], ["Ga", 0.3333, 0.1667, 0.2238], ["Ga", 0.5, 0.5, 0.2238], ["Ga", 0.6667, 0.8333, 0.2238], ["Ga", 0.5, 0.0, 0.2238], ["Ga", 0.6667, 0.3333, 0.2238], ["Ga", 0.8333, 0.6667, 0.2238], ["Ga", 0.8333, 0.1667, 0.2238], ["N", 0.1667, 0.6667, 0.2376], ["N", 0.3333, 1.0, 0.2376], ["N", 0.1667, 0.1667, 0.2376], ["N", 0.3333, 0.5, 0.2376], ["N", 0.5, 0.8333, 0.2376], ["N", 0.5, 0.3333, 0.2376], ["N", 0.6667, 0.6667, 0.2376], ["N", 0.8333, 1.0, 0.2376], ["N", 0.6667, 0.1667, 0.2376], ["N", 0.8333, 0.5, 0.2376], ["N", 0.0, 0.8333, 0.2376], ["N", 1.0, 0.3333, 0.2376], ["H", 0.3333, 1.0, 0.2595], ["H", 0.1667, 0.1667, 0.2595], ["H", 0.3333, 0.5, 0.2595], ["H", 0.5, 0.8333, 0.2595], ["H", 0.6667, 0.6667, 0.2595], ["H", 0.6667, 0.1667, 0.2595], ["H", 0.8333, 0.5, 0.2595], ["H", 0.0, 0.8333, 0.2595], ["H", 1.0, 0.3333, 0.2595], ["Y", 0.7834, 0.7051, 0.8765], ["Y", 0.8097, 0.5512, 0.7846], ["O", 0.6213, 0.5594, 0.7727], ["Y", 0.2574, 0.2334, 0.8041], ["O", 0.7519, 0.8527, 0.8523], ["Y", 0.9136, 0.8342, 0.6756], ["O", 0.4585, 0.667, 0.8229], ["O", 0.3404, 0.1603, 0.9601], ["O", 0.9728, 0.4837, 0.9589], ["Y", 0.2224, 0.495, 0.6735], ["O", 0.9193, 0.8662, 0.9065], ["O", 0.2243, 0.634, 0.8564], ["Y", 0.385, 0.8763, 0.8565], ["O", 0.841, 0.1559, 0.9616], ["O", 0.9021, 0.2142, 0.7483], ["O", 0.8249, 0.6498, 0.6439], ["O", 0.1341, 0.532, 0.7132], ["O", 0.2823, 0.3627, 0.8484], ["O", 0.1812, 0.1645, 0.8956], ["O", 0.4774, 0.2888, 0.9104], ["O", 0.37, 0.6852, 0.9622], ["Y", 0.5373, 0.1966, 0.6711], ["O", 0.4966, 0.0141, 0.645], ["O", 0.1571, 0.3455, 0.9599], ["Y", 0.0536, 0.6489, 0.7345], ["O", 0.7003, 0.8574, 0.96], ["Y", 0.407, 0.5856, 0.866], ["O", 0.0294, 0.9682, 0.9622], ["O", 0.1322, 0.7716, 0.9005], ["O", 0.1074, 0.2666, 0.6957], ["Y", 0.5225, 0.1379, 0.8028], ["Y", 0.6562, 0.466, 0.9321], ["Y", 0.5904, 0.7989, 0.6911], ["O", 0.8244, 0.4982, 0.7396], ["Y", 0.0836, 0.2834, 0.8766], ["O", 0.4925, 0.4894, 0.9575], ["Y", 0.0176, 0.5993, 0.8728], ["O", 0.3833, 0.2386, 0.6424], ["O", 0.0111, 0.7005, 0.6908], ["La", 0.8785, 0.9782, 0.7425], ["O", 0.7601, 0.261, 0.6909], ["La", 0.1599, 0.3612, 0.7431], ["O", 0.7807, 0.9797, 0.7898], ["La", 0.2309, 0.5979, 0.8054], ["O", 0.5759, 0.5759, 0.8935], ["O", 0.9251, 0.1559, 0.8413], ["La", 0.1737, 0.5713, 0.9342], ["O", 0.0927, 0.1049, 0.7673], ["La", 0.9066, 0.1823, 0.6699], ["O", 0.1187, 0.3527, 0.7935], ["Y", 0.5913, 0.7305, 0.7855], ["O", 0.8352, 0.5592, 0.9018], ["Y", 0.2976, 0.3053, 0.9351], ["O", 0.7142, 0.6806, 0.696], ["O", 0.5847, 0.0438, 0.8381], ["O", 0.9866, 0.453, 0.6466], ["O", 0.6047, 0.4013, 0.6939], ["La", 0.4486, 0.0786, 0.928], ["Y", 0.3911, 0.2535, 0.8677], ["Y", 0.9096, 0.944, 0.8204], ["Y", 0.7421, 0.2662, 0.7395], ["O", 0.8952, 0.1368, 0.9024], ["O", 0.983, 0.0255, 0.6451], ["La", 0.5322, 0.7024, 0.9313], ["Y", 0.9982, 0.7674, 0.9393], ["O", 0.9683, 0.7508, 0.8488], ["Y", 0.5521, 0.5036, 0.7278], ["O", 0.3388, 0.0864, 0.6935], ["O", 0.8023, 0.6387, 0.9611], ["O", 0.2199, 0.8608, 0.7457], ["Y", 0.8493, 0.49, 0.6754], ["O", 0.3495, 0.3226, 0.7413], ["O", 0.4335, 0.5472, 0.6889], ["O", 0.342, 0.0323, 0.8774], ["O", 0.7571, 0.3169, 0.7911], ["O", 0.5536, 0.0908, 0.756], ["O", 0.0435, 0.6334, 0.7841], ["O", 0.3168, 0.0881, 0.7834], ["Y", 0.7192, 0.0271, 0.8704], ["O", 0.1376, 0.0403, 0.8318], ["Y", 0.8856, 0.2132, 0.7981], ["O", 0.4671, 0.2776, 0.8245], ["Y", 0.5944, 0.5367, 0.6598], ["O", 0.4389, 0.8605, 0.7022], ["O", 0.6212, 0.8173, 0.7402], ["Y", 0.4329, 0.867, 0.7473], ["O", 0.5036, 0.8141, 0.8872], ["O", 0.9019, 0.7929, 0.7872], ["O", 0.0053, 0.4204, 0.8961], ["O", 0.8046, 0.9762, 0.6924], ["La", 0.2621, 0.8455, 0.6749], ["Y", 0.1932, 0.1461, 0.6695], ["O", 0.304, 0.6787, 0.6457], ["Y", 0.1441, 0.872, 0.7945], ["O", 0.3689, 0.6544, 0.7658], ["Y", 0.2549, 0.0854, 0.7379], ["O", 0.1542, 0.9145, 0.6413], ["O", 0.1896, 0.8105, 0.9602], ["O", 0.2861, 0.4732, 0.9065], ["O", 0.0633, 0.9882, 0.707], ["O", 0.66, 0.2963, 0.957], ["O", 0.1647, 0.3212, 0.6429], ["Y", 0.8949, 0.0158, 0.9388], ["O", 0.6446, 0.1318, 0.9049], ["Y", 0.1148, 0.9495, 0.8774], ["Y", 0.8337, 0.2843, 0.9282], ["O", 0.6733, 0.373, 0.6415], ["O", 0.3181, 0.8579, 0.8113], ["O", 0.6334, 0.7603, 0.6443]]}, "structure_after_r2scan": {"lattice_angstrom": [[9.567, 5.524, 0.0], [-9.567, 5.524, 0.0], [0.0, 0.0, 46.423]], "sites_fractional": [["Ga", 0.0006, 0.5015, 0.6076], ["Ga", 0.1626, 0.8504, 0.6054], ["Ga", 0.9998, 0.0048, 0.6065], ["Ga", 0.1677, 0.3334, 0.6047], ["Ga", 0.3298, 0.6797, 0.6076], ["Ga", 0.3392, 0.1752, 0.6056], ["Ga", 0.495, 0.4998, 0.5938], ["Ga", 0.6572, 0.826, 0.6072], ["Ga", 0.4977, 0.004, 0.6067], ["Ga", 0.6707, 0.3445, 0.6035], ["Ga", 0.8343, 0.6671, 0.6048], ["Ga", 0.8313, 0.1677, 0.5953], ["N", 0.1614, 0.6748, 0.5924], ["N", 0.3359, 0.0079, 0.5905], ["N", 0.1678, 0.168, 0.5908], ["N", 0.33, 0.5081, 0.591], ["N", 0.4988, 0.8378, 0.5917], ["N", 0.5024, 0.3365, 0.588], ["N", 0.6665, 0.6668, 0.5898], ["N", 0.8263, 0.9961, 0.5914], ["N", 0.6653, 0.1721, 0.5907], ["N", 0.8401, 0.5051, 0.5901], ["N", 0.9922, 0.8376, 0.5903], ["N", 0.0015, 0.3359, 0.5903], ["Ga", 0.1653, 0.6683, 0.5501], ["Ga", 0.3334, 0.0006, 0.5491], ["Ga", 0.1669, 0.1659, 0.5492], ["Ga", 0.33, 0.5017, 0.548], ["Ga", 0.4995, 0.8338, 0.5497], ["Ga", 0.4998, 0.3309, 0.5468], ["Ga", 0.6699, 0.6692, 0.5477], ["Ga", 0.8327, 0.9966, 0.5485], ["Ga", 0.6634, 0.1666, 0.548], ["Ga", 0.8354, 0.5014, 0.5488], ["Ga", 0.9996, 0.834, 0.5489], ["Ga", 0.0023, 0.3365, 0.5479], ["N", 0.0, 0.5, 0.5347], ["N", 0.1667, 0.8333, 0.5347], ["N", 0.0, 0.0, 0.5347], ["N", 0.1667, 0.3333, 0.5347], ["N", 0.3333, 0.6667, 0.5347], ["N", 0.3333, 0.1667, 0.5347], ["N", 0.5, 0.5, 0.5347], ["N", 0.6667, 0.8333, 0.5347], ["N", 0.5, 0.0, 0.5347], ["N", 0.6667, 0.3333, 0.5347], ["N", 0.8333, 0.6667, 0.5347], ["N", 0.8333, 0.1667, 0.5347], ["Ga", 0.0, 0.5, 0.4925], ["Ga", 0.1667, 0.8333, 0.4925], ["Ga", 0.0, 0.0, 0.4925], ["Ga", 0.1667, 0.3333, 0.4925], ["Ga", 0.3333, 0.6667, 0.4925], ["Ga", 0.3333, 0.1667, 0.4925], ["Ga", 0.5, 0.5, 0.4925], ["Ga", 0.6667, 0.8333, 0.4925], ["Ga", 0.5, 0.0, 0.4925], ["Ga", 0.6667, 0.3333, 0.4925], ["Ga", 0.8333, 0.6667, 0.4925], ["Ga", 0.8333, 0.1667, 0.4925], ["N", 0.1667, 0.6667, 0.4787], ["N", 0.3333, 1.0, 0.4787], ["N", 0.1667, 0.1667, 0.4787], ["N", 0.3333, 0.5, 0.4787], ["N", 0.5, 0.8333, 0.4787], ["N", 0.5, 0.3333, 0.4787], ["N", 0.6667, 0.6667, 0.4787], ["N", 0.8333, 1.0, 0.4787], ["N", 0.6667, 0.1667, 0.4787], ["N", 0.8333, 0.5, 0.4787], ["N", 0.0, 0.8333, 0.4787], ["N", 1.0, 0.3333, 0.4787], ["Ga", 0.1667, 0.6667, 0.4365], ["Ga", 0.3333, 1.0, 0.4365], ["Ga", 0.1667, 0.1667, 0.4365], ["Ga", 0.3333, 0.5, 0.4365], ["Ga", 0.5, 0.8333, 0.4365], ["Ga", 0.5, 0.3333, 0.4365], ["Ga", 0.6667, 0.6667, 0.4365], ["Ga", 0.8333, 1.0, 0.4365], ["Ga", 0.6667, 0.1667, 0.4365], ["Ga", 0.8333, 0.5, 0.4365], ["Ga", 0.0, 0.8333, 0.4365], ["Ga", 1.0, 0.3333, 0.4365], ["N", 0.0, 0.5, 0.4228], ["N", 0.1667, 0.8333, 0.4228], ["N", 0.0, 0.0, 0.4228], ["N", 0.1667, 0.3333, 0.4228], ["N", 0.3333, 0.6667, 0.4228], ["N", 0.3333, 0.1667, 0.4228], ["N", 0.5, 0.5, 0.4228], ["N", 0.6667, 0.8333, 0.4228], ["N", 0.5, 0.0, 0.4228], ["N", 0.6667, 0.3333, 0.4228], ["N", 0.8333, 0.6667, 0.4228], ["N", 0.8333, 0.1667, 0.4228], ["Ga", 0.0, 0.5, 0.3806], ["Ga", 0.1667, 0.8333, 0.3806], ["Ga", 0.0, 0.0, 0.3806], ["Ga", 0.1667, 0.3333, 0.3806], ["Ga", 0.3333, 0.6667, 0.3806], ["Ga", 0.3333, 0.1667, 0.3806], ["Ga", 0.5, 0.5, 0.3806], ["Ga", 0.6667, 0.8333, 0.3806], ["Ga", 0.5, 0.0, 0.3806], ["Ga", 0.6667, 0.3333, 0.3806], ["Ga", 0.8333, 0.6667, 0.3806], ["Ga", 0.8333, 0.1667, 0.3806], ["N", 0.1667, 0.6667, 0.3668], ["N", 0.3333, 1.0, 0.3668], ["N", 0.1667, 0.1667, 0.3668], ["N", 0.3333, 0.5, 0.3668], ["N", 0.5, 0.8333, 0.3668], ["N", 0.5, 0.3333, 0.3668], ["N", 0.6667, 0.6667, 0.3668], ["N", 0.8333, 1.0, 0.3668], ["N", 0.6667, 0.1667, 0.3668], ["N", 0.8333, 0.5, 0.3668], ["N", 0.0, 0.8333, 0.3668], ["N", 1.0, 0.3333, 0.3668], ["H", 0.3333, 1.0, 0.3448], ["H", 0.1667, 0.1667, 0.3448], ["H", 0.3333, 0.5, 0.3448], ["H", 0.5, 0.8333, 0.3448], ["H", 0.6667, 0.6667, 0.3448], ["H", 0.6667, 0.1667, 0.3448], ["H", 0.8333, 0.5, 0.3448], ["H", 0.0, 0.8333, 0.3448], ["H", 1.0, 0.3333, 0.3448], ["Ga", 0.9939, 0.4944, 0.9991], ["Ga", 0.169, 0.8255, 0.9987], ["Ga", 0.0083, 0.9947, 0.0007], ["Ga", 0.1628, 0.334, 0.9992], ["Ga", 0.337, 0.6656, 0.0012], ["Ga", 0.3332, 0.1669, 0.9988], ["Ga", 0.4991, 0.4989, 0.9982], ["Ga", 0.6753, 0.837, 0.9995], ["Ga", 0.501, 0.9981, 0.0084], ["Ga", 0.6662, 0.3295, 0.9971], ["Ga", 0.8283, 0.661, 0.0006], ["Ga", 0.8375, 0.165, 0.0007], ["N", 0.1664, 0.6595, 0.0138], ["N", 0.3324, 0.9978, 0.0136], ["N", 0.1687, 0.168, 0.0136], ["N", 0.3345, 0.4976, 0.0138], ["N", 0.5061, 0.8336, 0.0146], ["N", 0.5025, 0.333, 0.0126], ["N", 0.6636, 0.6659, 0.0136], ["N", 0.8407, 0.9993, 0.0142], ["N", 0.6687, 0.1662, 0.0138], ["N", 0.8286, 0.494, 0.0137], ["N", 0.0017, 0.8248, 0.0141], ["N", 0.9984, 0.3327, 0.0146], ["Ga", 0.1657, 0.6652, 0.0555], ["Ga", 0.3306, 0.9999, 0.0563], ["Ga", 0.1668, 0.1675, 0.0554], ["Ga", 0.3336, 0.4987, 0.0555], ["Ga", 0.501, 0.8313, 0.0569], ["Ga", 0.5009, 0.334, 0.0548], ["Ga", 0.6657, 0.666, 0.0555], ["Ga", 0.8347, 0.9999, 0.0558], ["Ga", 0.6694, 0.1697, 0.0564], ["Ga", 0.8328, 0.4991, 0.0554], ["Ga", 0.9999, 0.8318, 0.0557], ["Ga", 0.0008, 0.3342, 0.0558], ["N", 0.0, 0.5, 0.0697], ["N", 0.1667, 0.8333, 0.0697], ["N", 0.0, 0.0, 0.0697], ["N", 0.1667, 0.3333, 0.0697], ["N", 0.3333, 0.6667, 0.0697], ["N", 0.3333, 0.1667, 0.0697], ["N", 0.5, 0.5, 0.0697], ["N", 0.6667, 0.8333, 0.0697], ["N", 0.5, 0.0, 0.0697], ["N", 0.6667, 0.3333, 0.0697], ["N", 0.8333, 0.6667, 0.0697], ["N", 0.8333, 0.1667, 0.0697], ["Ga", 0.0, 0.5, 0.1119], ["Ga", 0.1667, 0.8333, 0.1119], ["Ga", 0.0, 0.0, 0.1119], ["Ga", 0.1667, 0.3333, 0.1119], ["Ga", 0.3333, 0.6667, 0.1119], ["Ga", 0.3333, 0.1667, 0.1119], ["Ga", 0.5, 0.5, 0.1119], ["Ga", 0.6667, 0.8333, 0.1119], ["Ga", 0.5, 0.0, 0.1119], ["Ga", 0.6667, 0.3333, 0.1119], ["Ga", 0.8333, 0.6667, 0.1119], ["Ga", 0.8333, 0.1667, 0.1119], ["N", 0.1667, 0.6667, 0.1257], ["N", 0.3333, 1.0, 0.1257], ["N", 0.1667, 0.1667, 0.1257], ["N", 0.3333, 0.5, 0.1257], ["N", 0.5, 0.8333, 0.1257], ["N", 0.5, 0.3333, 0.1257], ["N", 0.6667, 0.6667, 0.1257], ["N", 0.8333, 1.0, 0.1257], ["N", 0.6667, 0.1667, 0.1257], ["N", 0.8333, 0.5, 0.1257], ["N", 0.0, 0.8333, 0.1257], ["N", 1.0, 0.3333, 0.1257], ["Ga", 0.1667, 0.6667, 0.1678], ["Ga", 0.3333, 1.0, 0.1678], ["Ga", 0.1667, 0.1667, 0.1678], ["Ga", 0.3333, 0.5, 0.1678], ["Ga", 0.5, 0.8333, 0.1678], ["Ga", 0.5, 0.3333, 0.1678], ["Ga", 0.6667, 0.6667, 0.1678], ["Ga", 0.8333, 1.0, 0.1678], ["Ga", 0.6667, 0.1667, 0.1678], ["Ga", 0.8333, 0.5, 0.1678], ["Ga", 0.0, 0.8333, 0.1678], ["Ga", 1.0, 0.3333, 0.1678], ["N", 0.0, 0.5, 0.1816], ["N", 0.1667, 0.8333, 0.1816], ["N", 0.0, 0.0, 0.1816], ["N", 0.1667, 0.3333, 0.1816], ["N", 0.3333, 0.6667, 0.1816], ["N", 0.3333, 0.1667, 0.1816], ["N", 0.5, 0.5, 0.1816], ["N", 0.6667, 0.8333, 0.1816], ["N", 0.5, 0.0, 0.1816], ["N", 0.6667, 0.3333, 0.1816], ["N", 0.8333, 0.6667, 0.1816], ["N", 0.8333, 0.1667, 0.1816], ["Ga", 0.0, 0.5, 0.2238], ["Ga", 0.1667, 0.8333, 0.2238], ["Ga", 0.0, 0.0, 0.2238], ["Ga", 0.1667, 0.3333, 0.2238], ["Ga", 0.3333, 0.6667, 0.2238], ["Ga", 0.3333, 0.1667, 0.2238], ["Ga", 0.5, 0.5, 0.2238], ["Ga", 0.6667, 0.8333, 0.2238], ["Ga", 0.5, 0.0, 0.2238], ["Ga", 0.6667, 0.3333, 0.2238], ["Ga", 0.8333, 0.6667, 0.2238], ["Ga", 0.8333, 0.1667, 0.2238], ["N", 0.1667, 0.6667, 0.2376], ["N", 0.3333, 1.0, 0.2376], ["N", 0.1667, 0.1667, 0.2376], ["N", 0.3333, 0.5, 0.2376], ["N", 0.5, 0.8333, 0.2376], ["N", 0.5, 0.3333, 0.2376], ["N", 0.6667, 0.6667, 0.2376], ["N", 0.8333, 1.0, 0.2376], ["N", 0.6667, 0.1667, 0.2376], ["N", 0.8333, 0.5, 0.2376], ["N", 0.0, 0.8333, 0.2376], ["N", 1.0, 0.3333, 0.2376], ["H", 0.3333, 1.0, 0.2595], ["H", 0.1667, 0.1667, 0.2595], ["H", 0.3333, 0.5, 0.2595], ["H", 0.5, 0.8333, 0.2595], ["H", 0.6667, 0.6667, 0.2595], ["H", 0.6667, 0.1667, 0.2595], ["H", 0.8333, 0.5, 0.2595], ["H", 0.0, 0.8333, 0.2595], ["H", 1.0, 0.3333, 0.2595], ["Y", 0.7825, 0.7177, 0.8754], ["Y", 0.8092, 0.5724, 0.7855], ["O", 0.6228, 0.5837, 0.7735], ["Y", 0.258, 0.2537, 0.8038], ["O", 0.7563, 0.8714, 0.8525], ["Y", 0.9099, 0.8461, 0.6759], ["O", 0.4589, 0.6921, 0.8231], ["O", 0.3358, 0.1672, 0.9598], ["O", 0.9721, 0.4826, 0.9596], ["Y", 0.2209, 0.5071, 0.6739], ["O", 0.9187, 0.8784, 0.9055], ["O", 0.2241, 0.6478, 0.8568], ["Y", 0.3863, 0.8916, 0.8564], ["O", 0.8375, 0.1586, 0.9619], ["O", 0.8988, 0.233, 0.7486], ["O", 0.823, 0.6592, 0.6443], ["O", 0.1301, 0.5473, 0.7128], ["O", 0.28, 0.378, 0.8481], ["O", 0.1828, 0.1795, 0.895], ["O", 0.4785, 0.3025, 0.9103], ["O", 0.3683, 0.6909, 0.9625], ["Y", 0.5367, 0.2076, 0.6715], ["O", 0.4994, 0.0265, 0.6451], ["O", 0.1568, 0.3507, 0.9603], ["Y", 0.0494, 0.6638, 0.7348], ["O", 0.6968, 0.8592, 0.9599], ["Y", 0.4058, 0.6007, 0.8652], ["O", 0.0232, 0.9726, 0.9619], ["O", 0.136, 0.7898, 0.8998], ["O", 0.1049, 0.2785, 0.6961], ["Y", 0.5184, 0.1533, 0.8029], ["Y", 0.659, 0.4773, 0.932], ["Y", 0.5852, 0.8111, 0.691], ["O", 0.8177, 0.5173, 0.7404], ["Y", 0.0825, 0.2985, 0.8763], ["O", 0.4944, 0.4973, 0.9577], ["Y", 0.0186, 0.615, 0.8729], ["O", 0.3819, 0.2468, 0.6423], ["O", 0.0066, 0.7126, 0.691], ["La", 0.8777, 0.9982, 0.7423], ["O", 0.7605, 0.2765, 0.6916], ["La", 0.1609, 0.3783, 0.7433], ["O", 0.7776, 0.9976, 0.7897], ["La", 0.2281, 0.6179, 0.8054], ["O", 0.575, 0.5854, 0.8922], ["O", 0.9223, 0.1732, 0.8412], ["La", 0.1712, 0.5833, 0.9343], ["O", 0.0937, 0.1298, 0.7662], ["La", 0.9032, 0.1956, 0.6708], ["O", 0.1165, 0.3723, 0.7936], ["Y", 0.588, 0.7526, 0.7851], ["O", 0.841, 0.5814, 0.9027], ["Y", 0.2983, 0.3175, 0.9345], ["O", 0.7114, 0.6946, 0.6965], ["O", 0.5845, 0.0621, 0.8383], ["O", 0.9876, 0.4625, 0.6466], ["O", 0.6054, 0.4146, 0.6938], ["La", 0.4457, 0.0906, 0.9266], ["Y", 0.3918, 0.2714, 0.8675], ["Y", 0.9083, 0.9632, 0.8197], ["Y", 0.7397, 0.2863, 0.74], ["O", 0.897, 0.15, 0.9025], ["O", 0.9817, 0.0351, 0.6449], ["La", 0.5279, 0.7092, 0.9303], ["Y", 0.9952, 0.7778, 0.938], ["O", 0.9661, 0.7596, 0.8483], ["Y", 0.5591, 0.5203, 0.7286], ["O", 0.3372, 0.1014, 0.6936], ["O", 0.8065, 0.6442, 0.9615], ["O", 0.2176, 0.8772, 0.745], ["Y", 0.8495, 0.5018, 0.6747], ["O", 0.3539, 0.3425, 0.7422], ["O", 0.4319, 0.5602, 0.6895], ["O", 0.3419, 0.0492, 0.8765], ["O", 0.7535, 0.3345, 0.7912], ["O", 0.5499, 0.1108, 0.7558], ["O", 0.0413, 0.6512, 0.7841], ["O", 0.3132, 0.1054, 0.7833], ["Y", 0.7203, 0.0436, 0.87], ["O", 0.1347, 0.0569, 0.8311], ["Y", 0.8835, 0.2321, 0.7979], ["O", 0.4668, 0.2958, 0.8243], ["Y", 0.5922, 0.5495, 0.6605], ["O", 0.4391, 0.88, 0.7019], ["O", 0.6183, 0.8372, 0.7399], ["Y", 0.4317, 0.8873, 0.7468], ["O", 0.5032, 0.828, 0.8873], ["O", 0.9057, 0.8153, 0.7867], ["O", 0.0031, 0.4332, 0.8963], ["O", 0.8002, 0.9879, 0.6918], ["La", 0.257, 0.8585, 0.6761], ["Y", 0.191, 0.1585, 0.6694], ["O", 0.3041, 0.6909, 0.6461], ["Y", 0.1424, 0.8902, 0.7941], ["O", 0.3668, 0.677, 0.766], ["Y", 0.2542, 0.1041, 0.7378], ["O", 0.1547, 0.9238, 0.6409], ["O", 0.1813, 0.8088, 0.96], ["O", 0.2898, 0.4897, 0.9071], ["O", 0.0617, 0.0011, 0.7066], ["O", 0.66, 0.3058, 0.9571], ["O", 0.1687, 0.3335, 0.6434], ["Y", 0.8901, 0.0208, 0.9381], ["O", 0.6454, 0.1432, 0.9049], ["Y", 0.1149, 0.9654, 0.8762], ["Y", 0.8344, 0.2915, 0.9287], ["O", 0.6734, 0.3803, 0.6415], ["O", 0.3162, 0.8783, 0.8118], ["O", 0.629, 0.7671, 0.6443]]}, "definitions": "The barrier for holes is the channel's valence edge less the insulator's, and that for electrons is the insulator's conduction edge less the channel's. By our own rule, the glass's valence edge passes over one filled level for every 20 anions, which in oxides usually puts it 0.2 to 0.7 eV under the highest, and with nitrogen can put it further. Its conduction edge passes over up to as many empty levels that are spread over fewer than ten atoms.", "run_times": ["r²SCAN and HSE06 on the channel's crystal (4 atoms): 11 s on 16 vCPUs (Intel Xeon).", "melt, quench and vibrations of the glass with PET-MAD, 6 runs (100 atoms): 1,432 to 2,539 s each on 4 vCPUs (AMD EPYC).", "r²SCAN relaxation of the glass in the DFT code, 6 runs (100 atoms): 116 to 353 s each on 16 vCPUs (AMD EPYC, Intel Xeon).", "levels of the glass in the DFT code, once with HSE06 and twice with dielectric-dependent PBE0, 6 runs (100 atoms): 245 to 661 s each on 16 vCPUs (AMD EPYC, Intel Xeon).", "melt and quench of the insulator on the channel with PET-MAD, 10 runs (277 atoms): 1,016 to 1,407 s each on 16 vCPUs (AMD EPYC, Intel Xeon).", "r²SCAN relaxation of the stack in the DFT code, 10 runs (367 atoms): 399 to 888 s each on 16 vCPUs (AMD EPYC, Intel Xeon)."]}